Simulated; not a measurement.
{"formula": "CsLiPbCl4", "space_group": "P2_1/m", "property": "electric field gradients and quadrupole couplings", "method": {"name": "r²SCAN+rVV10", "program": "dft", "known_error": "In our tests on 74 crystals, 83 quadrupole couplings of various elements lay typically 10% from the measured ones, and within 25% four times in five, though small ones can be far off."}, "notes": ["The gradients are for atoms at rest. Vzz is the tensor's principal value of largest size. A coupling is the size of eQVzz/h, for the isotope's tabulated quadrupole moment Q (Stone, IAEA, INDC(NDS)-0833, 2021). A site's number counts its element's sites in the structure's order.", "Spin–orbit coupling is left out, which can move the gradients at and beside Pb. In our tests it moved some heavy elements' by next to nothing, and Bi's in Bi₂Se₃ by over half.", "We haven't compared a gradient at Pb with measurement, so the known error doesn't cover it.", "The remaining notes are on the crystal's structure and ground state.", "Without spin–orbit coupling, the gap in r²SCAN+rVV10 of a halide of Tl or Pb is typically about 10% too narrow.", "With spin–orbit coupling a gap in r²SCAN+rVV10 is usually too narrow, so it needn't be nearer the real one than the gap without."], "caution": "Some of these results are doubtful; see the notes after them.", "structure": {"cell": {"a": 6.44, "b": 6.975, "c": 10.015, "beta": 118.51}, "sites": [["Cs", "2e", 0.1533, 0.25, 0.4314], ["Li", "2e", 0.6666, 0.25, 0.8074], ["Pb", "2e", 0.2755, 0.25, 0.9568], ["Cl", "2e", 0.841, 0.25, 0.6557], ["Cl", "2e", 0.9347, 0.25, 0.0596], ["Cl", "4f", 0.4196, 0.5062, 0.781]], "relaxed_in": "r²SCAN+rVV10", "starting_structure": "a calculated one from the Alexandria database"}, "values": {"sites": {"Cs": {"Vzz_1e21_V_per_m2": -5.33, "asymmetry": 0.83, "isotope": "133Cs", "quadrupole_coupling_size_MHz": 0.442, "highest_NQR_line_MHz": 0.088}, "Li": {"Vzz_1e21_V_per_m2": -0.047, "asymmetry": 0.49, "isotope": "7Li", "quadrupole_coupling_size_MHz": 0.045, "highest_NQR_line_MHz": 0.023}, "Pb": {"Vzz_1e21_V_per_m2": 12.9, "asymmetry": 0.92}, "Cl1": {"Vzz_1e21_V_per_m2": 3.52, "asymmetry": 0.62, "Vzz_axis": "at 74° to its shortest bond (to Li)", "isotope": "35Cl", "quadrupole_coupling_size_MHz": 6.95, "highest_NQR_line_MHz": 3.69}, "Cl2": {"Vzz_1e21_V_per_m2": 3.97, "asymmetry": 0.03, "Vzz_axis": "at 85° to its shortest bond (to Li)", "isotope": "35Cl", "quadrupole_coupling_size_MHz": 7.84, "highest_NQR_line_MHz": 3.92}, "Cl3": {"Vzz_1e21_V_per_m2": -3.12, "asymmetry": 0.52, "Vzz_axis": "towards a neighbouring Li", "isotope": "35Cl", "quadrupole_coupling_size_MHz": 6.16, "highest_NQR_line_MHz": 3.22}}}, "ground_state": {"method": "r²SCAN+rVV10", "program": "dft", "energy_above_hull_meV_per_atom": 25, "magnetic_order": "none"}, "notes_on_the_results": {"notes": ["By Löwdin's projections, Cl1's p orbital along the axis of Vzz holds 1.81 electrons, and the two across it 1.88 each on average; Cl2's p orbital along the axis of Vzz holds 1.78 electrons, and the two across it 1.89 each on average; Cl3's p orbital along the axis of Vzz holds 1.90 electrons, and the two across it 1.81 each on average. These counts move charge from anions to cations, so they compare only between sites with like neighbours, and to about 0.03 electron. In our tests an imbalance of under 0.2 electron followed the gradient poorly.", "Where the asymmetry is near 1, Vzz's sign and axis say little.", "The remaining notes are on the crystal's structure and ground state.", "The crystal's relaxation moved far from the starting structure."]}, "run_times": {"this_property": ["r²SCAN+rVV10 single point with electric field gradients (14 atoms, 112 k-points): 14 s on 16 vCPUs (Intel Xeon).", "r²SCAN+rVV10 single point (14 atoms, 112 k-points): 18 s on 16 vCPUs (Intel Xeon).", "Together these used 8.5 vCPU-minutes."]}}